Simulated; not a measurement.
{"formula": "CsOH", "space_group": "Cmc2_1", "property": "relaxed structure and ground state", "method": {"name": "PBE0", "program": "dft", "in_general": "The crystal is relaxed with density functional theory in a plane-wave PAW code, using PBE0, a hybrid functional with a quarter of exact exchange, with spin. DFT starts from a learned potential's guess (PET-MAD or PET-OMat) where that lies near the starting structure, and from the starting structure too where the guess goes far. A few collinear magnetic orders are tried wherever a moment survives, and the relaxation keeps the starting symmetry unless such an order lowers it. All this is at 0 K, for perfectly ordered crystals, without zero-point energy, spin–orbit coupling, a Hubbard U or long-range dispersion forces. Here r²SCAN relaxes each crystal first and searches its magnetic orders. PBE0 then relaxes it again on a coarser k-mesh, and its energy is corrected to the usual mesh by the change that r²SCAN shows between the two. In HSE06, where we tested it, that leaves an error of about 2 meV per atom in an insulator, and up to 20 in a metal. Where both functionals give a crystal no moments and a gap of over 0.15 eV, and r²SCAN shows that the coarser mesh displaces its structure, that is corrected in the same way.", "caveats": ["At room temperature it is in Cmcm, with each H in one of two places at random. This is an ordered model of it."]}, "values": {"volume_Å3_per_atom": 19.15, "density_g_per_cm3": 4.33, "formation_energy_eV_per_atom": -1.309, "band_gap_eV": 6.04, "least_direct_gap_eV": 6.05, "magnetic_order": "none"}, "structure": {"cell": {"a": 4.386, "b": 11.612, "c": 4.513}, "sites": [["Cs", "4a", 0, 0.1386, 0], ["O", "4a", 0, 0.4001, 0.0418], ["H", "4a", 0, 0.4604, 0.8947]], "relaxed_in": "PBE0", "starting_structure": "a calculated one from the Materials Project", "before_relaxation": {"space_group": "Cmc2_1", "cell": {"a": 4.322, "b": 11.383, "c": 4.504}, "sites": [["Cs", "4a", 0, 0.1384, 0], ["O", "4a", 0, 0.4083, 0.0287], ["H", "4a", 0, 0.467, 0.8709]]}}, "notes_on_the_results": {"notes": ["Relaxed CsOH: space group Cmc2_1, 6 atoms in the primitive cell, 19.15 Å³ per atom, 4.33 g/cm³", "Neighbours: Cs has 7 O at 3.04 to 3.54 Å. O has 1 H at 0.97 Å and 7 Cs at 3.04 to 3.54 Å. H has 1 O at 0.97 Å, and faces 1 O at 2.27 Å (O–H···O 179°). The shortest Cs–Cs distance is 3.93 Å.", "The strongest bonds, judged by their lengths, form a three-dimensional network, which would be layers without the Cs–O bonds of 3.54 Å or more.", "Formation energy: −1.309 eV per atom, from bcc Cs (space group Im-3m), O₂ molecules and H₂ molecules.", "Magnetism: no moments.", "r²SCAN had relaxed the crystal to 18.55 Å³ per atom.", "Band gap (PBE0): 6.04 eV, indirect, from the zone-boundary point k = (0.5, 0.5, 0.5) to Γ. The least direct gap is 6.05 eV, at Γ. On this structure r²SCAN's gap is 4.42 eV, and direct. Here k is in the reciprocal axes of the conventional cell."]}, "run_times": {"this_calculation": ["r²SCAN single point, 4 runs (6 atoms): from 4 s (36 k-points) to 11 s (420 k-points) on 4 vCPUs (Intel Xeon), summing to 31 s.", "r²SCAN relaxation (6 atoms, 96 k-points, 5 steps): 10 s on 4 vCPUs (Intel Xeon).", "PBE0 relaxation (6 atoms, 36 k-points, 7 steps): 11 s on 16 vCPUs (AMD EPYC).", "r²SCAN single point with band energies, 4 runs (6 atoms, 72 k-points): from 4 s (bands at 3 k-points) to 9 s (bands at 104 k-points) on 4 vCPUs (Intel Xeon), summing to 26 s.", "PBE0 single point with band energies (6 atoms, 48 k-points, bands at 1 k-point): 16 s on 16 vCPUs (Intel Xeon).", "Together these used 12 vCPU-minutes."]}}